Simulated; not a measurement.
{"formula": "Ca3ZnON2", "space_group": "P4/mmm", "property": "band gap", "method": {"name": "HSE06, without phonons or spin–orbit coupling, but for the values that name the coupling", "program": "dft", "known_error": "In our tests on 150 semiconductors to which it gave 1 to 4 eV, HSE06 missed the measured gap by 0.3 eV on average, and was up to about 1 eV too narrow in ionic ones."}, "structure": {"cell": {"a": 3.526, "c": 8.598}, "sites": [["Ca", "1a", 0, 0, 0], ["Ca", "2h", 0.5, 0.5, 0.266], ["Zn", "1b", 0, 0, 0.5], ["O", "1c", 0.5, 0.5, 0], ["N", "2g", 0, 0, 0.2879]], "relaxed_in": "r²SCAN", "starting_structure": "a calculated one from the Alexandria database"}, "values": {"band_gap_eV": 1.49, "gap_type": "indirect", "valence_top_at": "Z", "conduction_bottom_at": "R", "least_direct_gap_eV": 2.2, "least_direct_gap_at": "Γ", "band_gap_with_spin_orbit_eV": 1.47}, "ground_state": {"method": "r²SCAN", "program": "dft", "energy_above_hull_meV_per_atom": 11, "band_gap_eV": 0.84, "magnetic_order": "none"}, "notes_on_the_results": {"notes": ["The gap with spin–orbit coupling is HSE06's, less the 0.02 eV that the coupling takes from the gap in r²SCAN on this structure."]}, "run_times": {"this_property": ["HSE06 single point (7 atoms, 128 k-points): 8 s on 16 vCPUs (AMD EPYC).", "r²SCAN+SOC single point with band energies (7 atoms, 128 k-points, with a search for the band edges over many further k-points): 7 s on 16 vCPUs (AMD EPYC).", "Together these used 4.0 vCPU-minutes.", "Of these, the runs added for a study of the band edges with spin–orbit coupling (methods run: r²SCAN+SOC) used 1.9 vCPU-minutes.", "A calculation may also rest on runs that weren't added for it."]}}